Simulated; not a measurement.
{"material": "amorphous Fe₇₆Si₁₃B₉Zr₂", "nominal_atomic_percent": {"B": 9.0, "Fe": 76.0, "Si": 13.0, "Zr": 2.0}, "how_its_cells_were_made": "The learned potential PET-OMat-S 1.0 cooled 4 melts of about 100 atoms (starting temperature 2500 to 2700 K) at 69 to 75 K/ps, with its pressure corrected to DFT's, to 45% of their starting temperature, and then to 300 K in a few ps. VASP, in r²SCAN at one k-point, with collinear spin from a ferromagnetic start, then relaxed each glass's atoms and volume at 0 K. So fast a quench leaves more disorder than a real glass has, and the composition may really crystallise or unmix.", "cell": "Number 1 of 4. One cell's values scatter about the glass's.", "atoms_in_the_cell": {"B": 8, "Fe": 74, "Si": 13, "Zr": 2}, "structure": {"method": "A learned potential's quench, relaxed in r²SCAN by VASP.", "cubic_cell_side_angstrom": 10.401, "positions_angstrom": {"B": [[5.83, 3.85, 7.27], [3.24, 9.98, 1.64], [3.95, 7.1, 7.7], [5.04, 10.03, 7.63], [2.77, 6.9, 0.23], [1.01, 3.54, 4.33], [0.36, 6.25, 7.58], [0.57, 4.88, 1.06]], "Fe": [[4.75, 3.76, 2.97], [6.04, 1.61, 7.53], [2.1, 0.0, 4.12], [0.02, 8.29, 8.08], [7.97, 1.11, 5.98], [8.08, 2.98, 1.02], [0.64, 5.65, 3.96], [6.2, 5.76, 3.82], [4.44, 6.17, 9.59], [9.88, 3.7, 9.94], [3.74, 0.93, 8.55], [4.63, 0.71, 0.64], [5.98, 9.6, 5.78], [3.42, 8.9, 7.07], [2.92, 1.53, 2.22], [9.99, 1.43, 1.11], [3.98, 3.02, 0.69], [6.77, 8.03, 10.06], [9.48, 2.76, 7.48], [2.02, 6.71, 6.15], [3.37, 2.36, 4.35], [9.65, 8.43, 4.0], [7.52, 3.46, 6.16], [3.57, 6.16, 3.79], [1.21, 9.66, 2.04], [5.13, 4.3, 5.33], [9.9, 3.9, 2.52], [1.71, 6.4, 1.82], [5.68, 6.75, 1.48], [6.18, 10.27, 9.31], [9.02, 5.06, 7.94], [8.66, 9.16, 6.18], [7.37, 3.62, 8.78], [2.16, 0.56, 0.12], [4.01, 2.84, 6.8], [1.4, 2.87, 0.79], [10.17, 10.13, 9.9], [6.04, 1.8, 2.24], [9.88, 6.91, 2.01], [2.13, 6.96, 8.58], [9.96, 0.32, 7.41], [1.11, 9.1, 5.98], [7.27, 3.47, 3.55], [5.93, 8.0, 7.74], [3.63, 5.11, 7.44], [6.14, 4.41, 0.85], [4.84, 6.92, 5.8], [2.29, 4.87, 10.22], [1.27, 8.36, 0.07], [5.88, 1.77, 4.82], [2.2, 4.1, 2.67], [8.44, 1.46, 9.25], [4.6, 0.04, 3.45], [3.41, 8.09, 2.21], [8.3, 7.22, 8.05], [3.96, 0.53, 5.93], [1.2, 4.41, 8.05], [9.47, 2.78, 4.79], [7.64, 7.86, 2.23], [6.82, 5.72, 6.63], [8.51, 1.41, 3.07], [7.58, 0.21, 0.84], [9.71, 6.94, 5.89], [3.5, 8.59, 4.8], [0.2, 6.19, 9.76], [0.77, 1.83, 3.26], [9.12, 8.08, 0.02], [0.11, 4.57, 6.02], [7.41, 7.48, 5.06], [4.93, 3.86, 9.08], [5.53, 8.09, 3.65], [8.39, 5.65, 0.09], [0.71, 1.77, 9.02], [7.21, 9.89, 3.62]], "Si": [[2.6, 4.48, 5.32], [1.53, 7.84, 3.77], [10.04, 0.35, 4.87], [7.91, 5.4, 2.28], [5.7, 9.22, 1.57], [6.59, 5.83, 9.04], [8.21, 9.51, 8.57], [9.32, 9.56, 1.97], [8.53, 5.21, 4.74], [1.71, 9.96, 8.34], [3.85, 5.4, 1.45], [6.23, 2.11, 10.14], [2.76, 2.96, 8.95]], "Zr": [[1.51, 1.92, 6.31], [3.96, 8.8, 9.74]]}}, "density": {"method": "The volume that VASP's r²SCAN gave after the learned potential's quench.", "known_error": "Against 31 measured amorphous metals it was 3% high on average, and its root-mean-square error in a change was 9%.", "g_per_cm3": 7.03}}